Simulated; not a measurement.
{"formula": "CaLa2FeO6", "space_group": "C2/m", "property": "infrared spectrum", "method": {"name": "r²SCAN+U (U = 2.5 eV on Fe), from the harmonic vibrations at Γ and the Born charges, with those charges from Berry phases, and with the electronic permittivity in HSE06", "program": "dft", "known_error": "In our tests of r²SCAN on 200 measured infrared and Raman lines of 41 crystals, half of the frequencies were within 1.6% and nine in ten within 7%, soft ones worst, but no intensity was compared with a measurement; none of those tests was on a magnet."}, "notes": ["In our tests HSE06's electronic permittivity was 5% below the measured one in MnO, and 7 to 25% below PBEsol+U's in four oxides.", "By symmetry, the optical modes are 7Ag + 5Bg, seen in Raman spectra alone; and 6Au + 9Bu, seen in infrared spectra alone.", "Only a few kinds of bond are examined in naming a mode's motion, so it may also stretch others.", "The magnetic order has less symmetry than the atoms, and the modes are averaged over its domains, so any splitting that it causes is left out.", "The lines are at their harmonic, transverse frequencies. Stability away from Γ wasn't calculated. Intensities are areas, averaged over directions and for a mole of the formula as it's written. A relative one has the largest as 100, and is null where symmetry forbids the line. Brackets give the direction of the field that is absorbed. Only the main shares of the kinetic energy are given.", "The remaining notes are on the crystal's structure and ground state.", "In our tests on oxides, the gap in r²SCAN with a U missed measured ones by 0.5 eV on average, and was about as often too wide as too narrow.", "r²SCAN+U can choose the wrong magnetic order, or give one to a crystal that really has none."], "caution": "Some of these results are doubtful; see the notes after them.", "structure": {"cell": {"a": 9.909, "b": 5.538, "c": 5.704, "beta": 121.24}, "sites": [["Ca", "2a", 0, 0, 0], ["La", "4i", 0.2426, 0, 0.7312], ["Fe", "2d", 0, 0.5, 0.5], ["O", "4i", 0.2621, 0, 0.1514], ["O", "8j", 0.0621, 0.2654, 0.3408]], "relaxed_in": "r²SCAN+U (U = 2.5 eV on Fe)", "starting_structure": "a calculated one from the Materials Project"}, "values": {"infrared_active_lines": 15, "strongest_line_cm-1": 210, "its_intensity_km_per_mol": 1524, "total_intensity_km_per_mol": 9543, "highest_polar_longitudinal_frequency_cm-1": 709, "lines": [{"frequency_cm-1": 63, "symmetry": "Au (∥ b)", "relative_intensity": 57, "raman_active": false, "kinetic_energy": "O 68%, La 25%"}, {"frequency_cm-1": 87, "symmetry": "Bg", "relative_intensity": null, "raman_active": true, "kinetic_energy": "La 79%, O 21%"}, {"frequency_cm-1": 127, "symmetry": "Ag", "relative_intensity": null, "raman_active": true, "kinetic_energy": "La 100%"}, {"frequency_cm-1": 127, "symmetry": "Bg", "relative_intensity": null, "raman_active": true, "kinetic_energy": "O 100%", "motion": "turns FeO₆ groups"}, {"frequency_cm-1": 164, "symmetry": "Ag", "relative_intensity": null, "raman_active": true, "kinetic_energy": "La 99%"}, {"frequency_cm-1": 171, "symmetry": "Bu (⊥ b)", "relative_intensity": 27, "raman_active": false, "kinetic_energy": "Fe 40%, La 34%, O 24%"}, {"frequency_cm-1": 184, "symmetry": "Bu (⊥ b)", "relative_intensity": 28, "raman_active": false, "kinetic_energy": "La 38%, Fe 29%, O 22%"}, {"frequency_cm-1": 203, "symmetry": "Bg", "relative_intensity": null, "raman_active": true, "kinetic_energy": "O 81%, La 19%", "motion": "turns FeO₆ groups"}, {"frequency_cm-1": 210, "symmetry": "Bu (⊥ b)", "relative_intensity": 100, "raman_active": false, "kinetic_energy": "O 46%, Fe 35%", "motion": "stretches Fe–O antisymmetrically"}, {"frequency_cm-1": 212, "symmetry": "Au (∥ b)", "relative_intensity": 0, "raman_active": false, "kinetic_energy": "O 55%, Ca 19%", "motion": "bends FeO₆ groups"}, {"frequency_cm-1": 255, "symmetry": "Au (∥ b)", "relative_intensity": 21, "raman_active": false, "kinetic_energy": "O 83%", "motion": "bends FeO₆ groups"}, {"frequency_cm-1": 277, "symmetry": "Bu (⊥ b)", "relative_intensity": 37, "raman_active": false, "kinetic_energy": "Ca 72%, O 24%"}, {"frequency_cm-1": 299, "symmetry": "Au (∥ b)", "relative_intensity": 19, "raman_active": false, "kinetic_energy": "O 54%, Ca 45%"}, {"frequency_cm-1": 317, "symmetry": "Bu (⊥ b)", "relative_intensity": 96, "raman_active": false, "kinetic_energy": "Ca 65%, O 34%"}, {"frequency_cm-1": 329, "symmetry": "Ag", "relative_intensity": null, "raman_active": true, "kinetic_energy": "O 99%", "motion": "turns FeO₆ groups"}, {"frequency_cm-1": 353, "symmetry": "Bg", "relative_intensity": null, "raman_active": true, "kinetic_energy": "O 98%", "motion": "bends FeO₆ groups"}, {"frequency_cm-1": 381, "symmetry": "Au (∥ b)", "relative_intensity": 12, "raman_active": false, "kinetic_energy": "Fe 48%, O 41%", "motion": "bends FeO₆ groups"}, {"frequency_cm-1": 388, "symmetry": "Ag", "relative_intensity": null, "raman_active": true, "kinetic_energy": "O 100%", "motion": "stretches Fe–O antisymmetrically"}, {"frequency_cm-1": 407, "symmetry": "Bu (⊥ b)", "relative_intensity": 56, "raman_active": false, "kinetic_energy": "O 77%, Fe 15%", "motion": "bends FeO₆ groups"}, {"frequency_cm-1": 407, "symmetry": "Ag", "relative_intensity": null, "raman_active": true, "kinetic_energy": "O 100%", "motion": "bends FeO₆ groups"}, {"frequency_cm-1": 411, "symmetry": "Bu (⊥ b)", "relative_intensity": 14, "raman_active": false, "kinetic_energy": "O 56%, Fe 37%", "motion": "bends FeO₆ groups"}, {"frequency_cm-1": 426, "symmetry": "Ag", "relative_intensity": null, "raman_active": true, "kinetic_energy": "O 100%", "motion": "bends FeO₆ groups"}, {"frequency_cm-1": 455, "symmetry": "Bu (⊥ b)", "relative_intensity": 4, "raman_active": false, "kinetic_energy": "O 91%", "motion": "bends FeO₆ groups"}, {"frequency_cm-1": 476, "symmetry": "Bg", "relative_intensity": null, "raman_active": true, "kinetic_energy": "O 100%", "motion": "stretches Fe–O antisymmetrically"}, {"frequency_cm-1": 573, "symmetry": "Au (∥ b)", "relative_intensity": 90, "raman_active": false, "kinetic_energy": "O 79%, Fe 20%", "motion": "stretches Fe–O antisymmetrically"}, {"frequency_cm-1": 602, "symmetry": "Bu (⊥ b)", "relative_intensity": 65, "raman_active": false, "kinetic_energy": "O 86%", "motion": "stretches Fe–O antisymmetrically"}, {"frequency_cm-1": 659, "symmetry": "Ag", "relative_intensity": null, "raman_active": true, "kinetic_energy": "O 100%", "motion": "stretches Fe–O symmetrically"}]}, "ground_state": {"method": "r²SCAN+U", "program": "dft", "energy_above_hull_meV_per_atom": 71, "magnetic_order": "antiferromagnetic"}, "notes_on_the_results": {"notes": ["The second strongest line, at 317 cm⁻¹, is 96% as strong as the strongest, so a small error could make them change places.", "The Born charges, as means over directions and each element's atoms, are 2.84 for Ca, 4.20 for La, 3.86 for Fe and −2.52 for O. A line's dipole needn't follow from the mean Born charges, since their principal values run from −3.48 to −1.92 for O.", "The remaining notes are on the crystal's structure and ground state.", "The crystal's relaxation began in space group P-1 with 10 atoms in the primitive cell, and ended within 0.03 Å of the higher symmetry of space group C2/m."]}, "run_times": {"this_property": ["r²SCAN+U finite-difference Γ-point phonons with their ground state, 2 runs (20 atoms, spin-polarised): 14 min (90 k-points) and 49 min (350 k-points) on 16 vCPUs (Intel Xeon).", "r²SCAN+U single point with Berry-phase polarisation, 31 runs (20 atoms, 245 k-points, spin-polarised): 52 s to 3.0 min each on 16 vCPUs, summing to 61 min.", "HSE06 single point (20 atoms, 32 k-points, spin-polarised): 6.0 min on 16 vCPUs (AMD EPYC).", "HSE06 DFPT permittivity and Born charges with their ground state (20 atoms, 32 k-points, further k-points of its own for the field's response, spin-polarised): 14 min on 32 vCPUs (Intel Xeon).", "Together these used 42 vCPU-hours."]}}